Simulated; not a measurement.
{"formula": "BaDy2CuO5", "space_group": "Pnma", "property": "effective masses", "method": {"name": "r²SCAN without spin–orbit coupling or phonons, as the bare bands' conductivity masses, averaged over each edge's carriers at 300 K", "program": "Our DFT code and BoltzTraP2 26.3.1"}, "notes": ["A carrier's mass is the harmonic mean over directions.", "The distance to the next band is the least at one k-point, among the states within 0.1 eV of the edge.", "The masses are averaged over magnetic domains.", "Real 4f levels, which are left out, can lie within the gap, and then take the place of a band edge.", "The moments are held in their order, which a real crystal may have lost at 300 K. Another order, even of nearly the same energy, can halve or double a heavy mass.", "Values are capped at 50 mₑ. A heavier mass is only rough, and the interpolation's noise can make it far too light.", "The remaining notes are on the crystal's structure and ground state.", "Dy is calculated as trivalent, with its 4f electrons held in the core, so their moment and levels are left out. Its PAW file is pslibrary's, regenerated with an added f projector that was set by agreement with VASP.", "r²SCAN can choose the wrong magnetic order, or give one to a crystal that really has none."], "caution": "Some of these results are doubtful; see the notes after them.", "values": {"electron_mass_mₑ": 14, "electron_masses_by_direction_mₑ": {"along b": 7.5, "along a": 14, "along c": "over 50"}, "electron_density_of_states_mass_mₑ": 12, "effective_density_of_conduction_states_at_300_K_per_cm3": 1e+21, "distance_to_the_next_conduction_band_of_its_spin_eV": 0.0, "hole_mass_mₑ": 15, "hole_masses_by_direction_mₑ": {"along a": 9.8, "along b": 16, "along c": 35}, "hole_density_of_states_mass_mₑ": 13, "effective_density_of_valence_states_at_300_K_per_cm3": 1.2e+21, "distance_to_the_next_valence_band_of_its_spin_eV": 0.0}, "structure": {"cell": {"a": 12.147, "b": 5.655, "c": 7.139}, "sites": [["Ba", "4c", 0.0949, 0.25, 0.0691], ["Dy", "4c", 0.2121, 0.25, 0.6148], ["Dy", "4c", 0.4257, 0.25, 0.8969], ["Cu", "4c", 0.3392, 0.25, 0.2837], ["O", "4c", 0.3998, 0.25, 0.5813], ["O", "8d", 0.0676, 0.5071, 0.6645], ["O", "8d", 0.2277, 0.0048, 0.3549]], "relaxed_in": "r²SCAN", "starting_structure": "a measured one from the Crystallography Open Database"}, "ground_state": {"method": "r²SCAN", "program": "our DFT code", "energy_above_hull_meV_per_atom": 0, "magnetic_order_without_4f_moments": "antiferromagnetic"}, "notes_on_the_results": {"notes": ["Electrons: 7.49 mₑ along b, 13.8 along a and 120 along c, with a harmonic mean of 14.0. Their density-of-states mass, with all bands and valleys, is 11.9 mₑ. Two bands of one spin meet at the edge, to within 5 meV.", "The gap of these bands, 1.59 eV, is well under HSE06's, 3.75, but HSE06 can overstate the gaps of such compounds, so either may be the nearer.", "The magnetic cell is twice as large as the crystal's primitive cell. That folds the bands, so the next band can be the same one, brought from another wavevector.", "The remaining notes are on the crystal's structure and ground state.", "Without a U, the gap in r²SCAN of a compound with moments on an open d shell can be several times too narrow."], "on_the_method": {"known_error": "We have no test on magnets or on bands as narrow as its electrons' and holes', whose masses depend strongly on the functional, and whose real carriers often hop as small polarons."}}, "run_times": {"this_property": ["Our DFT code, r²SCAN single point with band energies, 11 runs (72 atoms, 48 k-points, spin-polarised): from 1.9 min (bands at 2 k-points) to 5.7 min (bands at 108 k-points) on 16 vCPUs (AMD EPYC), summing to 45 min.", "BoltzTraP2, band interpolation and Boltzmann transport (72 atoms, 32 bands, 238 irreducible k-points): 6 s on 4 vCPUs (AMD EPYC).", "Together these used 12 vCPU-hours."]}}